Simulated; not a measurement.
{"material": "amorphous Hf₄₈Nb₂₂La₂₀Ti₁₀ oxide", "nominal_atomic_percent": {"Hf": 15.95, "La": 6.64, "Nb": 7.31, "O": 66.78, "Ti": 3.32}, "how_its_cells_were_made": "The learned potential PET-MAD-S 1.6 cooled 6 melts of about 100 atoms (starting temperature 3900 to 4500 K) at 87 to 99 K/ps, with its pressure corrected to DFT's, to 45% of their starting temperature, and then to 300 K in a few ps. VASP, in r²SCAN+rVV10 without spin, then relaxed each glass's atoms and volume at 0 K. Springs kept the hot anions from pairing. So fast a quench leaves more disorder than a real glass has, and the composition may really crystallise or unmix.", "cells": 6, "density": {"method": "The volume that VASP's r²SCAN+rVV10 gave after the learned potential's quench.", "known_error": "It was 4% from the measured density (root mean square) in 45 oxide glasses and dense films.", "g_per_cm3": 7.2}, "thermal_conductivity": {"method": "Calculated by the harmonic theory of Allen and Feldman, in r²SCAN+rVV10 without spin, by our plane-wave PAW DFT code. That relaxed each cell's atoms again at its volume, to 0.003 eV/Å, and found its force constants by perturbation theory, at 500 eV and Γ. They were interpolated to 4×4×4 wavevectors, with the long-ranged forces of the Born charges. A mode's diffusivity sums its couplings to the others by the heat flux, and we gave that sum's delta function a Gaussian's standard deviation of 1.1 meV, which is four spacings of the lower half of the modes. The modes have Bose–Einstein statistics, and the structure is frozen at every temperature. Anharmonicity, the long free paths of sound waves, any electrons' heat and a film's interfaces are left out.", "known_error": "It usually reads low, and it failed its check on films. For about 55 bulk oxide glasses at room temperature, it gave a median 0.8 of the measured value, and 0.65 to 1.1 for eight in ten. About a quarter of those were measured as diffusivities, which we multiplied by our own heat capacities. For 19 oxide and nitride films the median was 0.8 too, but that range was 0.5 to 1.6, and it predicted the changes between one laboratory's films no better than assuming none. In–Zn and In–Ga–Zn oxides read 0.45 to 0.75, and no oxide of Hf or Zr could be checked. Other temperatures are nearly unchecked, and the cold values can be much lower still, as Si₃N₄'s was at 100 K.", "numerical_tests": "In tests on three to fourteen oxide cells each, other k-points, a higher cutoff or HSE06 moved the value at 300 K by under 2%. Twice the atoms moved Al₂O₃'s by 2%, and SiO₂'s by −1 ± 8%. VASP's force constants, with our own sum, agreed within 3% in two cells.", "cautions": ["Some of these results are doubtful; see the notes after them."], "at_300_k_w_per_m_k": 0.801, "its_standard_error_over_the_cells": 0.009, "by_cell_at_300_k_w_per_m_k": {"1": 0.775, "2": 0.806, "3": 0.837, "4": 0.791, "5": 0.791, "6": 0.802}, "thermal_diffusivity_at_300_k_mm2_per_s": 0.332, "by_temperature_w_per_m_k": {"100 K": 0.401, "150 K": 0.55, "200 K": 0.661, "250 K": 0.742, "300 K": 0.801, "400 K": 0.874, "500 K": 0.916, "600 K": 0.941}, "notes_on_the_results": {"cautions": ["In cells 2 and 4, some interpolated modes away from Γ are imaginary, and are left out."]}}, "minimum_thermal_conductivity": {"method": "Cahill and Pohl's formula, for comparison, with the speeds of sound from Voigt's averages of VASP's r²SCAN+rVV10 elastic constants. For those a learned potential proposed how the ions follow a strain.", "known_error": "For about 75 oxides and nitrides, the value at 300 K was a median 1.0 times the measured one, and 0.7 to 1.6 for eight in ten. Such cells' Young's moduli average about a fifth under the measured ones, so the speeds are probably a tenth low.", "longitudinal_and_transverse_speeds_km_per_s": [4.72, 2.48], "at_300_k_w_per_m_k": 0.88, "at_high_temperature_w_per_m_k": 0.97}, "thermodynamics": {"method": "Our harmonic sums over the same r²SCAN+rVV10 modes of our DFT code, at constant volume.", "known_error": "They weren't checked against measurements. They leave out anharmonicity, expansion, the glass transition and the configurational entropy.", "heat_capacity_j_per_g_k": {"100 K": 0.144, "150 K": 0.213, "200 K": 0.267, "250 K": 0.306, "300 K": 0.335, "400 K": 0.372, "500 K": 0.393, "600 K": 0.406}, "vibrational_entropy_at_300_k_j_per_k_and_mole_of_atoms": 20.7, "zero_point_energy_mev_per_atom": 66.6}, "vibrations": {"method": "Our sums over the same harmonic r²SCAN+rVV10 modes and Allen–Feldman diffusivities of our DFT code, with the cells pooled. A participation ratio is 1 where all atoms share a mode's energy equally.", "known_error": "They weren't checked against measurements. In four cells of various glasses, VASP's wavenumbers agreed within about 5 cm⁻¹ (root mean square). So small a cell describes the lowest band poorly, and overstates a localised mode's participation ratio.", "columns": ["per cent of the modes", "their mean diffusivity in mm²/s", "per cent of the conductivity at 300 K", "their mean participation ratio at Γ", "per cent of the infrared intensity at Γ, by the Born charges of every cell"], "by_wavenumber_per_cm": {"0 to 50": [2.1, 0.807, 6.6, 0.18, 0.2], "50 to 100": [8.5, 0.469, 15.5, 0.22, 0.9], "100 to 150": [10.0, 0.383, 14.6, 0.28, 2.4], "150 to 200": [9.1, 0.315, 10.7, 0.36, 4.5], "200 to 250": [8.5, 0.267, 8.2, 0.39, 6.6], "250 to 300": [7.8, 0.272, 7.3, 0.39, 8.1], "300 to 350": [7.3, 0.293, 6.9, 0.36, 12.0], "350 to 400": [7.2, 0.301, 6.5, 0.35, 13.2], "400 to 450": [6.9, 0.293, 5.7, 0.34, 9.0], "450 to 500": [6.1, 0.27, 4.3, 0.3, 8.4], "500 to 550": [5.6, 0.265, 3.5, 0.26, 7.4], "550 to 600": [5.0, 0.299, 3.2, 0.27, 8.5], "600 to 650": [4.4, 0.289, 2.5, 0.26, 6.3], "650 to 700": [2.7, 0.31, 1.5, 0.25, 4.7], "700 to 750": [2.7, 0.313, 1.3, 0.24, 2.5], "750 to 800": [2.8, 0.25, 1.0, 0.2, 2.2], "800 to 850": [2.0, 0.164, 0.4, 0.11, 1.9], "850 to 900": [1.1, 0.101, 0.1, 0.05, 1.2], "900 to 950": [0.3, 0.157, 0.0, 0.05, 0.1]}}, "dielectric_response": {"method": "Perturbation theory in r²SCAN+rVV10 by our DFT code, on a shifted 2×2×2 mesh, with the ions' part from the harmonic modes at Γ. One soft mode can dominate that part in a cell, so these are medians over every cell.", "known_error": "These weren't themselves checked against measurements. In 356 oxide cells both constants were a median 2% above those of a method in VASP, whose static constant erred by about 25% against measured oxides. That one was 1.6 to 1.8 times too high for five of nine films with much La or Zr, and only 0.4 to 0.6 of the four highest measured constants, those of Nb₂O₅, SrTa₂O₆, LaLuO₃ and a bismuth borate.", "electronic_dielectric_constant": 4.55, "static_dielectric_constant": 23.9, "mean_born_charges_e": {"Hf": 5.1, "La": 4.39, "Nb": 5.68, "O": -2.52, "Ti": 4.62}}, "run_times": ["r²SCAN+rVV10 relaxation, perturbation theory with a field and Allen–Feldman sums in our DFT code, 6 runs (99 to 102 atoms): 735 to 826 s each on 16 vCPUs (AMD EPYC)."]}